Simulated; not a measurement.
{"formula": "Ni6PdPt3", "space_group": "P2_1/m", "property": "relaxed structure and formation energy", "method": {"name": "r²SCAN", "program": "dft", "known_error": "On magnetic metals in our tests, it missed measured formation enthalpies by 0.08 eV per atom and volumes by 2% on average. Its competing phases and elements may have used any of our builds. Put on one zero, their energies agreed within 0.13 meV per atom in nine of ten, but about one magnetic run in fifty ended in another state."}, "notes": ["A learned potential took the relaxation's first steps, and DFT finished it. No distortion of lower symmetry was looked for, except any that an order of spins or orbitals brings, so the crystal may be unstable against one.", "The values with spin–orbit coupling rest on a further run, with no atom moved and the spins started along c. All the others leave it out.", "The hull is built from a list of measured and predicted phases of these elements, in the same method. Most of those were relaxed by a learned potential and then loosely by DFT, which in a few left the potential's cell as it was.", "In our tests the cohesive energies of 22 transition metals missed by 0.4 eV per atom on average, and a compound carries its elements' errors in proportion.", "The states at the Fermi level are averaged over about 0.1 eV.", "A label such as Ni1 counts that element's sites, in the structure's order.", "The formation energy is relative to ferromagnetic fcc Ni, fcc Pd (ferromagnetic in r²SCAN, unlike the real metal; the moments lower that metal by about 10 meV per Pd atom) and fcc Pt.", "Our list of phases has no other structure of this formula, so none was compared.", "r²SCAN can give a metal moments that are too large, or that the real one lacks, and can choose the wrong order."], "structure": {"cell": {"a": 6.973, "b": 4.253, "c": 9.147, "beta": 110.54}, "sites": [["Ni", "2e", 0.0032, 0.25, 0.174], ["Ni", "2e", 0.0102, 0.25, 0.6722], ["Ni", "2e", 0.1985, 0.25, 0.9687], ["Ni", "2e", 0.3983, 0.25, 0.7656], ["Ni", "2e", 0.6126, 0.25, 0.5693], ["Ni", "2e", 0.8105, 0.25, 0.3707], ["Pd", "2e", 0.6102, 0.25, 0.0716], ["Pt", "2e", 0.1979, 0.25, 0.4731], ["Pt", "2e", 0.4162, 0.25, 0.2766], ["Pt", "2e", 0.8141, 0.25, 0.8685]], "relaxed_in": "r²SCAN", "before_relaxation": {"source": "a calculated one from the Alexandria database", "space_group": "P2_1/m", "cell": {"a": 6.999, "b": 4.308, "c": 9.192, "beta": 110.48}, "sites": [["Ni", "2e", 0.003, 0.25, 0.1731], ["Ni", "2e", 0.011, 0.25, 0.6729], ["Ni", "2e", 0.1992, 0.25, 0.9665], ["Ni", "2e", 0.3974, 0.25, 0.7654], ["Ni", "2e", 0.6082, 0.25, 0.5683], ["Ni", "2e", 0.8088, 0.25, 0.3712], ["Pd", "2e", 0.6116, 0.25, 0.0726], ["Pt", "2e", 0.1978, 0.25, 0.4722], ["Pt", "2e", 0.4121, 0.25, 0.2742], ["Pt", "2e", 0.8134, 0.25, 0.869]]}}, "values": {"formation_energy_eV_per_atom": -0.046, "energy_above_hull_meV_per_atom": 49, "cohesive_energy_eV_per_atom": 4.95, "band_gap_eV": 0.0, "states_at_fermi_level_per_eV_per_atom": 0.9, "unenhanced_sommerfeld_coefficient_mJ_per_K2_per_mol_of_atoms": 2.12, "density_g_per_cm3": 13.65, "volume_Å3_per_atom": 12.7, "magnetic_order": "ferromagnetic", "kind_of_order_is_decided_in_this_method": true, "net_moment_μB_per_formula_unit": 6.71, "formation_energy_with_spin_orbit_eV_per_atom": -0.039, "band_gap_with_spin_orbit_eV": 0.0, "states_at_fermi_level_with_spin_orbit_per_eV_per_atom": 0.93, "dimensions_of_bonding": 3, "is_polar": false, "nearest_neighbours_Å": {"Ni–Pt": 2.51, "Ni–Ni": 2.54, "Ni–Pd": 2.57}, "neighbours": {"Ni1": "1 Pd at 2.57 Å, 6 Ni at 2.57 to 2.68 Å and 5 Pt at 2.58 to 2.70 Å [anticuboctahedron]", "Ni2": "8 Ni at 2.54 to 2.62 Å and 4 Pt (1 at 2.59, 1 at 2.61 and 2 at 2.65 Å) [anticuboctahedron]", "Ni3 and Ni4": "4 Pt at 2.51 to 2.72 Å, 5 Ni at 2.54 to 2.71 Å and 3 Pd at 2.60 to 2.69 Å [anticuboctahedron]", "Ni5": "7 Pt (1 at 2.54, 5 at 2.60 and 1 at 2.71 Å) and 5 Ni at 2.60 to 2.71 Å [anticuboctahedron]", "Ni6": "4 Pt (1 at 2.53, 2 at 2.57 and 1 at 2.58 Å), 7 Ni at 2.57 to 2.64 Å and 1 Pd at 2.60 Å [anticuboctahedron]", "Pd": "8 Ni at 2.57 to 2.69 Å, 2 Pt at 2.67 and 2.71 Å and 2 Pd at 2.68 Å [anticuboctahedron]", "Pt1": "11 Ni at 2.53 to 2.71 Å and 1 Pt at 2.73 Å [anticuboctahedron]", "Pt2": "8 Ni at 2.54 to 2.70 Å, 1 Pd at 2.67 Å and 3 Pt (2 at 2.71 and 1 at 2.73 Å) [anticuboctahedron]", "Pt3": "9 Ni at 2.51 to 2.72 Å, 1 Pd at 2.71 Å and 2 Pt at 2.71 Å [anticuboctahedron]"}, "lowest_mixture_of_other_formulas": [{"formula": "Ni3Pt", "space_group": "Pm-3m", "share_of_atoms": 0.533, "formation_energy_eV_per_atom": -0.09, "structure_is_from": "the Materials Project"}, {"formula": "NiPt", "space_group": "P4/mmm", "share_of_atoms": 0.333, "formation_energy_eV_per_atom": -0.132, "structure_is_from": "the Materials Project"}, {"formula": "NiPd3", "space_group": "P4/mmm", "share_of_atoms": 0.133, "formation_energy_eV_per_atom": -0.023, "structure_is_by_analogy": true}], "energy_above_that_mixture_meV_per_atom": 49}, "run_times": {"relaxation_and_ground_state": ["The learned potential PET-OMat, first guess at the structure, which DFT may not use (20 atoms): 7 s on 4 vCPUs (Intel Xeon).", "r²SCAN single point (20 atoms, 36 k-points, spin-polarised): 84 s on 4 vCPUs (Intel Xeon).", "r²SCAN single point, 49 runs: from 9 s (20 atoms, 120 k-points, light settings) to 2.1 min (40 atoms, 60 k-points, spin-polarised, light settings) on 16 vCPUs, summing to 45 min.", "r²SCAN single point (20 atoms, 120 k-points, spin-polarised, light settings): 68 s on 32 vCPUs (Intel Xeon).", "r²SCAN relaxation, 3 runs (spin-polarised): from 68 s (20 atoms, 144 k-points, 5 steps) to 2.6 min (20 atoms, 144 k-points, 7 steps) on 16 vCPUs (Intel Xeon), summing to 5.8 min.", "r²SCAN single point with band energies, 2 runs (20 atoms, 360 k-points, bands at 126 k-points, spin-polarised): 1.7 to 3.5 min each on 16 vCPUs (Intel Xeon).", "r²SCAN single point with density of states (20 atoms, 80 k-points, 640-point k-mesh for the density of states, spin-polarised): 2.0 min on 16 vCPUs (Intel Xeon).", "r²SCAN+SOC single point with density of states (20 atoms, 80 k-points, 640-point k-mesh for the density of states): 5.9 min on 16 vCPUs (Intel Xeon).", "Together these used 18 vCPU-hours."]}}